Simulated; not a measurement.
{"formula": "Na3Y3NpS8", "space_group": "R-3m", "property": "Mössbauer parameters", "of": {"nucleus": "237Np"}, "method": {"name": "r²SCAN", "program": "dft", "known_error": "In our tests its isomer shifts missed 6 measured ones by 6 mm/s on average, of a range of 92."}, "notes": ["The parameters are for atoms at rest. They are calculated with harder PAW data than usual. Velocities are for the γ ray of 59.54 keV. The coupling is eQVzz, for the ground level's tabulated quadrupole moment Q of +3886 mb (Stone, IAEA, INDC(NDS)-0833, 2021).", "The isomer shift is against NpAl₂, from the density at the nucleus by a straight line that is fitted to the measured shifts of 6 sites. So few sites, of which only one is in a metal, make the known error itself unsure. The one of Np(VI) was missed by 16 mm/s when it was left out of the fit. We haven't compared this nucleus's calculated couplings with measured ones.", "Spin–orbit coupling is left out, which can move the gradients at and beside Np. In our tests it moved some heavy elements' by next to nothing, and Bi's in Bi₂Se₃ by over half.", "The gradients are those of the magnetic state, whose order, uneven filling of the orbitals or slight distortion can give a site a gradient or an asymmetry that the structure's symmetry forbids.", "The remaining notes are on the crystal's structure and ground state.", "A partly filled 5f shell has several states in r²SCAN, and a calculation can end in one that is up to 0.1 eV per atom above the lowest, with another gap and another ranking of the magnetic orders.", "The ground state's moments on neptunium are the spins alone, without the orbital moments that spin–orbit coupling brings. The real moments on neptunium, and their order, may be quite different, or they may vanish.", "r²SCAN puts the filled 5f levels of neptunium too high and the empty ones too low, so the real gap may be much wider than r²SCAN's.", "With spin–orbit coupling a gap in r²SCAN is usually too narrow, so it needn't be nearer the real one than the gap without.", "r²SCAN can choose the wrong magnetic order, or give one to a crystal that really has none."], "values": {"sites": {"Np": {"isomer_shift_mm_per_s": -4, "quadrupole_coupling_mm_per_s": null}}}, "structure": {"cell": {"a": 7.976, "c": 19.901}, "sites": [["Na", "9d", 0.5, 0, 0.5], ["Y", "9e", 0.5, 0, 0], ["Np", "3a", 0, 0, 0], ["S", "6c", 0, 0, 0.2574], ["S", "18h", 0.164, 0.836, 0.0741]], "relaxed_in": "r²SCAN", "starting_structure": "a calculated one from the Alexandria database"}, "ground_state": {"method": "r²SCAN", "program": "dft", "energy_above_hull_meV_per_atom": 14, "magnetic_order": "antiferromagnetic"}, "notes_on_the_results": {"notes": ["At Np the calculation gives a quadrupole coupling eQVzz of +28.43 mm/s, from Vzz = +14.5 along c and η = 0.00, with Vzz in 10²¹ V/m².", "No quadrupole coupling is given as a value, since the f shell may be partly filled, and this calculation can't be relied on for which of its orbitals are filled.", "No hyperfine field is given, since at Np it usually comes mostly from the 5f electrons' orbital moment, which needs spin–orbit coupling."]}, "run_times": {"this_property": ["r²SCAN single point with electric field gradients (30 atoms, 60 k-points, spin-polarised, 800 eV cutoff): 7.8 min on 32 vCPUs (Intel Xeon)."]}}